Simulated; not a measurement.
{"formula": "MgZn2CrN4", "space_group": "Pmn2_1", "property": "dielectric response", "method": {"name": "r²SCAN perturbation theory, at 0 K", "program": "dft", "known_error": "In our tests against measurements, in r²SCAN, electronic permittivities over 5, in transition metals' compounds, were typically 16% too high (12 crystals), and static ones under 20 in those compounds were 13% off (10, mostly measured at room temperature)."}, "notes": ["In our tests on crystals that have gaps under 1.5 eV and no Pb or Bi, the electronic permittivity was up to 40% off.", "The indices and the reflectance, at normal incidence, hold well below the gap and above the vibrations, and the polarisability is by Clausius and Mossotti's relation. A single permittivity is a mean over directions, and the single index and the reflectance follow from the mean electronic permittivity. The principal indices are listed lowest first, and the birefringence is their spread.", "Tensors have x along a and y in the plane of a and b, and a Born tensor is that of the atom at its site's listed position, with a row for each direction of the field. An element's sites are numbered in the structure's order.", "The listed frequencies are harmonic, at Γ and transverse, with each degenerate set given once. Stability away from Γ wasn't calculated.", "The static permittivity is for a cell that keeps its shape, so it leaves out any part from a piezoelectric strain.", "The remaining notes are on the crystal's structure and ground state.", "The gap in r²SCAN is typically 20 to 30% too narrow, by our tests."], "caution": "Some of these results are doubtful; see the notes after them.", "structure": {"cell": {"a": 6.428, "b": 5.511, "c": 5.2}, "sites": [["Mg", "2a", 0, 0.1554, 0], ["Zn", "4b", 0.2466, 0.3306, 0.4927], ["Cr", "2a", 0, 0.8231, 0.4938], ["N", "2a", 0, 0.1247, 0.5963], ["N", "2a", 0, 0.8127, 0.1623], ["N", "4b", 0.223, 0.6769, 0.6069]], "relaxed_in": "r²SCAN", "starting_structure": "a calculated one from the Alexandria database"}, "values": {"static_permittivity": 15.2, "electronic_permittivity": 7.69, "ionic_permittivity": 7.49, "refractive_index": 2.77, "principal_refractive_indices": [2.673, 2.809, 2.833], "birefringence": 0.16, "reflectance_below_the_gap": 0.221, "electronic_polarisability_Å3_per_formula_unit": 15.2, "static_permittivity_tensor": [[13.8, 0, 0], [0, 15.1, 0], [0, 0, 16.7]], "electronic_permittivity_tensor": [[7.14, 0, 0], [0, 7.89, 0], [0, 0, 8.02]], "born_charges_e": [{"site": "Mg", "mean": 2.22, "tensor": [[2.67, 0, 0], [0, 1.69, 0.16], [0, -0.65, 2.31]]}, {"site": "Zn", "mean": 2.28, "tensor": [[1.9, -0.35, -0.51], [0.56, 2.57, 0.02], [0.57, -0.35, 2.38]]}, {"site": "Cr", "mean": 3.65, "tensor": [[3.38, 0, 0], [0, 3.56, -0.13], [0, -0.63, 4.0]]}, {"site": "N1", "mean": -2.55, "tensor": [[-1.44, 0, 0], [0, -4.52, -1.04], [0, -0.58, -1.68]]}, {"site": "N2", "mean": -2.57, "tensor": [[-1.36, 0, 0], [0, -1.03, -0.1], [0, -0.15, -5.31]]}, {"site": "N3", "mean": -2.66, "tensor": [[-3.53, 1.46, -1.01], [1.05, -2.42, 0.45], [-1.22, 0.55, -2.03]]}], "infrared_active_frequencies_cm-1": [134, 152, 165, 175, 175, 186, 192, 225, 227, 248, 261, 304, 304, 316, 329, 334, 437, 444, 475, 486, 503, 503, 522, 528, 533, 545, 550, 550, 709, 718, 738, 766, 785, 847, 854], "permittivity_that_each_adds": [0.01, 0.0, 0.01, 0.0, 0.14, 0.22, 0.12, 0.48, 0.02, 0.14, 0.64, 0.51, 0.45, 0.62, 1.02, 0.04, 0.05, 0.0, 0.01, 0.01, 0.21, 0.08, 0.03, 0.01, 0.25, 0.02, 0.01, 0.06, 0.82, 0.01, 0.86, 0.57, 0.05, 0.0, 0.0], "other_optical_frequencies_cm-1": [107, 136, 170, 175, 339, 417, 474, 520, 544, 780], "highest_polar_longitudinal_frequency_cm-1": 869}, "ground_state": {"method": "r²SCAN", "program": "dft", "energy_above_hull_meV_per_atom": 0, "magnetic_order": "none"}, "notes_on_the_results": {"notes": ["The k-mesh may be coarse for the vibrations. It wasn't refined further, since a small error in their forces would change the static permittivity by under 4%.", "Of the 7.49 that the ions add to the mean permittivity, 1.02 comes from the vibration at 329 cm⁻¹ (kinetic energy 42% Mg, 28% N and 21% Cr), 0.86 from that at 738 cm⁻¹ (72% N and 28% Cr) and 0.82 from that at 709 cm⁻¹ (69% N and 31% Cr). The lowest vibration that adds 0.1 or more is at 175 cm⁻¹ (83% Zn), and adds 0.14. The polar vibrations' mean frequency, weighted by what each adds and taken over inverse squares, is 328 cm⁻¹.", "The lowest optical vibration's kinetic energy is 90% Zn, and the highest one's 100% N."]}, "run_times": {"this_property": ["r²SCAN DFPT Γ-point phonons, permittivity and Born charges with their ground state (16 atoms, 96 k-points, further k-points of its own for the field's response): 42 s on 16 vCPUs (AMD EPYC)."]}}